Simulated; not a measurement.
{"formula": "Ba2ZnAs2", "space_group": "Ibam", "property": "lattice thermal conductivity", "of": {"temperature_K": 300}, "method": {"name": "the phonons' Boltzmann equation with three-phonon, four-phonon and isotope scattering, and wave-like tunnelling between branches, on forces from r²SCAN+rVV10", "program": "The DFT code, phono3py 4.13 and FourPhonon 1.3, with our own scripts for the force constants", "known_error": "In our test of r²SCAN near 300 K on 44 crystals that are bonded in three dimensions, it lay typically 13% above single crystals' measured values and 50% above polycrystals', and one in ten was off by a factor of 2."}, "notes": ["The conductivity is a mean over directions, for the perfect lattice as it is at 0 K, whether or not that survives to this temperature.", "The force constants were fitted to the forces in 128 randomly displaced supercells, with Born charges found by perturbation theory with r²SCAN.", "The strongest bonds set the cubic forces' share, which says little of a loosely held atom.", "The carriers' medians are weighted by the heat that each mode carries, and that of the free path needn't be the product of the other two. These medians follow whichever modes still carry the heat, so more scattering can raise them.", "Branches are counted from the lowest at each wavevector.", "The phonons' mesh has 990 wavevectors, and a listed mode's share of the heat is that of all its equivalent wavevectors together. The modes nearest Γ also stand for the longer waves that the mesh misses, so their shares, and those of the lowest frequencies, depend on the mesh.", "Tunnelling between branches is in the conductivity, and is left out of the shares of the heat and of the medians.", "The grains' walls are taken to scatter every phonon. The values by axis within one grain have the bulk crystal's tunnelling.", "Wavevectors q are in the reciprocal axes of the conventional cell. After ≡ comes the shortest equivalent one."], "caution": "The crystal's structure or ground state is in some doubt; see the notes after the results.", "values": {"conductivity_W_per_m_K": 1.6, "conductivity_by_axis_W_per_m_K": {"a": 1.6, "b": 1.3, "c": 2.0}, "isotopically_pure_conductivity_W_per_m_K": 1.6, "conductivity_in_100_nm_grains_W_per_m_K": 1.2, "conductivity_by_axis_within_one_100_nm_grain_W_per_m_K": {"a": 1.2, "b": 0.91, "c": 1.6}, "frequency_below_which_heat_is_carried_in_100_nm_grains_cm-1": {"50%": 42, "90%": 103}, "percent_of_heat_by_the_lowest_three_branches_in_100_nm_grains": 65, "lattice_thermal_diffusivity_mm2_per_s": 1.2, "isochoric_heat_capacity_MJ_per_m3_K": 1.33, "heat_carriers": {"median_free_path_nm": 23, "median_speed_km_per_s": 1.8, "median_lifetime_ps": 10, "percent_of_heat_capacity_that_carries_half_the_heat": 1.2}, "frequency_below_which_heat_is_carried_cm-1": {"50%": 34, "90%": 92}, "percent_of_heat_by_frequency_cm-1": {"0 to 20": 22, "20 to 40": 35, "40 to 60": 18, "60 to 80": 10, "80 to 100": 7, "100 to 120": 3, "over 120": 5}, "percent_of_heat_by_branch": {"1": 27, "2": 24, "3": 23, "4": 2, "5": 1, "6": 1, "7 to 30": 22}, "modes_that_carry_the_most_heat": [{"branch": 3, "at": "q = (1/9, 1/5, 1/11)", "equivalent_wavevectors": 8, "frequency_cm-1": 30, "speed_km_per_s": 3.4, "lifetime_ps": 22, "percent_of_heat": 2.6}, {"branch": 3, "at": "q = (1/9, 1/5, 0)", "equivalent_wavevectors": 4, "frequency_cm-1": 26, "speed_km_per_s": 3.5, "lifetime_ps": 30, "percent_of_heat": 2.1}, {"branch": 3, "at": "q = (0, 0, 1/11)", "equivalent_wavevectors": 2, "frequency_cm-1": 19, "speed_km_per_s": 4.0, "lifetime_ps": 44, "percent_of_heat": 2.1}, {"branch": 3, "at": "q = (0, 1/5, 1/11)", "equivalent_wavevectors": 4, "frequency_cm-1": 24, "speed_km_per_s": 3.4, "lifetime_ps": 31, "percent_of_heat": 2.0}, {"branch": 2, "at": "q = (0, 1/5, 0)", "equivalent_wavevectors": 2, "frequency_cm-1": 9, "speed_km_per_s": 1.8, "lifetime_ps": 180, "percent_of_heat": 1.9}, {"branch": 1, "at": "q = (1/9, 0, 0)", "equivalent_wavevectors": 2, "frequency_cm-1": 10, "speed_km_per_s": 1.9, "lifetime_ps": 140, "percent_of_heat": 1.9}, {"branch": 3, "at": "q = (1/9, 0, 1/11)", "equivalent_wavevectors": 4, "frequency_cm-1": 26, "speed_km_per_s": 3.6, "lifetime_ps": 22, "percent_of_heat": 1.7}, {"branch": 1, "at": "q = (1/9, 0, 1/11)", "equivalent_wavevectors": 4, "frequency_cm-1": 13, "speed_km_per_s": 1.9, "lifetime_ps": 67, "percent_of_heat": 1.5}], "heat_capacity_weighted_anharmonic_linewidth_percent_of_frequency": 2.4, "cubic_forces_at_classical_thermal_displacements_percent_of_harmonic": 21, "four_phonon_percent_of_heat_carrying_phonons_scattering": 5, "tunnelling_percent_of_conductivity": 7}, "structure": {"cell": {"a": 6.873, "b": 13.428, "c": 6.545}, "sites": [["Ba", "8j", 0.1959, 0.3609, 0], ["Zn", "4a", 0, 0, 0.25], ["As", "8j", 0.2012, 0.1074, 0]], "relaxed_in": "r²SCAN+rVV10", "starting_structure": "a measured one from the Crystallography Open Database"}, "ground_state": {"method": "r²SCAN+rVV10", "program": "dft", "energy_above_hull_meV_per_atom": 0, "magnetic_order": "none"}, "notes_on_the_results": {"notes": ["The conductivity would be 6% higher without four-phonon scattering, and unchanged in the relaxation-time approximation.", "Our own correction for the longest sound waves, which phono3py's mesh samples poorly, gives 11% of the conductivity.", "Tunnelling isn't calculated again for the mean values without four-phonon scattering, with one isotope of each element and in grains, but is held at 0.12 W/(m K).", "By the fitted force constants, the lowest optical mode at Γ is 67 cm⁻¹, moving the atoms mostly along b, with 87% of its kinetic energy on Ba and 11% on Zn; and the lowest mode of the waves that double the cell, at the zone-boundary point q = (0, 0, 1) ≡ (0, 1, 0), is 30 cm⁻¹, moving the atoms mostly along c, with 50% of its kinetic energy on Ba, 33% on As and 17% on Zn. Under 40 cm⁻¹ the fit can be off by tens of cm⁻¹, and can hide a weak instability.", "A separate calculation of its harmonic spectrum, by frozen waves, found no imaginary mode at its own wavevectors.", "The remaining notes are on the crystal's structure and ground state.", "Learned potentials relaxed some other structures of this formula and put them higher, and DFT didn't calculate them, so one may still be lower.", "At its size, the gap in r²SCAN+rVV10 is typically 20 to 40% too narrow, by our tests, and can be under half the real one."]}, "run_times": {"this_property": ["Drawing of randomly displaced supercells: 2 s on 4 vCPUs (Intel Xeon).", "r²SCAN+rVV10 single point, 120 runs: from 8 s (40 atoms, 4 k-points) to 27 s (50 atoms, 2×2×2 k-mesh) on 16 vCPUs (AMD EPYC), summing to 29 min.", "r²SCAN+rVV10 single point, 12 runs (30 atoms, 6 k-points): 17 to 21 s each on 4 vCPUs (AMD EPYC), summing to 3.8 min.", "r²SCAN DFPT permittivity and Born charges with their ground state (10 atoms, 75 k-points, 400-point k-mesh for the density and further k-points of its own for the field's response): 78 s on 16 vCPUs (AMD EPYC).", "phono3py and FourPhonon, phonon Boltzmann transport with three-phonon scattering and randomly sampled four-phonon processes, after a fit of force constants to given forces (10 atoms, 990 three-phonon q-points): 2.8 min on 16 vCPUs (Intel Xeon).", "Together these used 9.0 vCPU-hours."]}}